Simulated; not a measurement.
{"formula": "RaH2SiP4O14", "space_group": "P-1", "property": "spin–orbit splittings at the band edges", "method": {"name": "r²SCAN with spin–orbit coupling", "program": "dft", "known_error": "In our tests on 11 semiconductors with no atom heavier than tellurium, r²SCAN's split-off energies were typically 5% under the measured ones (in Carrier and Wei, arXiv:cond-mat/0403409), while its gaps are usually too narrow, and its spin splittings have had only one test against measurement (Sakano et al., arXiv:1205.3005)."}, "notes": ["The bands, and so the gap, were made self-consistent with spin–orbit coupling, with no atom moved.", "The crystal has an inversion, which with time reversal keeps every level twofold, so no band's spins are split.", "The remaining notes are on the crystal's structure and ground state.", "Nearly all the compounds of Ra from which the hull is built are copies of like elements' compounds, so a missing competing phase is likelier than usual.", "The gap in r²SCAN is typically 20 to 30% too narrow, by our tests."], "values": {"r²SCAN_gap_without_the_coupling_eV": 6.5, "r²SCAN_gap_with_the_coupling_eV": 6.51, "valence_top_at": "Γ", "conduction_bottom_at": "Γ", "valence_spin_splitting_meV": 0, "valence_spin_splitting_coefficient_α_eV_Å": 0, "conduction_spin_splitting_meV": 0, "conduction_spin_splitting_coefficient_α_eV_Å": 0}, "structure": {"cell": {"a": 4.637, "b": 6.625, "c": 9.122, "alpha": 76.3, "beta": 85.4, "gamma": 75.49}, "sites": [["Ra", "1a", 0, 0, 0], ["H", "2i", 0.4642, 0.4495, 0.1741], ["Si", "1b", 0, 0, 0.5], ["P", "2i", 0.0902, 0.5684, 0.7349], ["P", "2i", 0.411, 0.1734, 0.6623], ["O", "2i", 0.0736, 0.2231, 0.3654], ["O", "2i", 0.122, 0.548, 0.1705], ["O", "2i", 0.1485, 0.0794, 0.6447], ["O", "2i", 0.2841, 0.4293, 0.6257], ["O", "2i", 0.3138, 0.6177, 0.8325], ["O", "2i", 0.3545, 0.8503, 0.462], ["O", "2i", 0.4918, 0.9007, 0.1775]], "relaxed_in": "r²SCAN", "starting_structure": "a guess, made by putting other elements into another crystal's structure, with its cell estimated from like compounds, by learned potentials and a fit to DFT's volumes"}, "ground_state": {"method": "r²SCAN", "program": "dft", "energy_above_hull_meV_per_atom": 0, "magnetic_order": "none"}, "notes_on_the_results": {"notes": ["Without the coupling, neither edge is a threefold level that lies clear of the other bands, so no split-off energy is given."]}, "run_times": {"this_property": ["r²SCAN+SOC single point with band energies (22 atoms, 40 k-points, with a search for the band edges over many further k-points): 9.6 min on 16 vCPUs (Intel Xeon)."]}}